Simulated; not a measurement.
{"conductor": "Al3Hf (D022)", "space_group": "I4/mmm (139)", "shape": "a free-standing wire along [100]", "atoms_in_the_bare_cut's_repeat": "Al15Hf5", "nominal_diameter_nm_at_r²SCAN's_lattice": 1.05, "series": ["The wires of Al3Hf (D022) along [100]"], "about": "The ballistic conductance counts the channels that are open along the current, with the atoms at rest. It's the most that this perfect periodic structure could pass, with ideal contacts, and isn't a resistivity: a real line conducts far less once it's longer than a mean free path, and roughness can scatter its surface's states most.", "method": "Plane-wave PAW DFT in VASP, in r²SCAN, PBEsol, RPBE and PBEsol+SOC, at 450 eV, with the datasets Al and Hf_pv, about 11 Å of vacuum and no dipole correction. The structure is r²SCAN's, and in PBEsol and RPBE it's scaled evenly to that method's own bulk volume, without being relaxed again. PBEsol+SOC adds spin–orbit coupling to PBEsol's converged potential, without further self-consistency. The self-consistent run, which gives the work function, has a Gaussian smearing of 0.06 eV, and k-points that span 60 Å or more. In its fixed potential we took the bands and their slopes at 51 k-points in r²SCAN, on a mesh that is 3 times as fine near the Fermi level. Our own script then continued each level linearly across its cell of that mesh, found the chemical potential at 300 K, and averaged the number of open channels over the electrons' energies. The bulk's values are calculated likewise, along the same direction. The nominal diameter and cross-section are those of a cylinder that holds the conductor's atoms at the bulk's mean volume for an atom. The excess energy is at 0 K, over as much of the bulk crystal as its atoms make. 1 fΩ m² is 10⁻¹⁵ Ω m², and one quantum is 77.5 µS.", "structure_found_by": "Of the round cuts of about this diameter through the crystal, we took the one that breaks the fewest bonds for its girth and keeps near the formula, by a count of bonds and not by DFT. It keeps r²SCAN's bulk lattice along its axis, in the shortest repeat. PBEsol relaxed all its atoms, both as cut and from a shaken start with no symmetry. The shaken one ended no lower, to within 7 meV, so r²SCAN then relaxed the other. Longer repeats and other packings weren't searched, so it needn't be the lowest form, and a real wire might reconstruct or break up. r²SCAN's relaxation has 0.1 eV of smearing, and k-points that span 80 Å or more. With those it also tried a start with parallel moments and one with mixed signs. No moment of 0.1 μB stayed that lowers the cell by 3 meV, so the final runs start with no spin. r²SCAN was also searched again with its final run's settings, from parallel and mixed moments, and the lowest settled state is taken if it's over 3 meV lower, in that method alone and with no further relaxation.", "tests": "Our sums gave free electrons' exact conductance within 1% in one, two and three dimensions, but they can miscount at a node or a small gap, usually upwards, unless the mesh there is very fine. Several metals' bulk conductances are within about 1% of those that a second code, our DFT code, gave by another method, and CoSi's and CuAl2's within 3%. A finer mesh moved most tested bulks' by at most about 1%. In six wires, of Cu, Ru, Mo, NiAl, CoSi and NbAs, a cutoff of 600 eV, 5 Å more vacuum or denser k-points in the self-consistent run moved r²SCAN's conductance by at most 1.3%, its excess energy by 0.2% and its work function by 0.09 eV (2%). Two other settings matter more. ", "lab_check": "The conductance hasn't been checked against measurements. The work functions missed our check, on 24 clean faces of ten elements, in films of 1.5 nm or more, against Derry, Kern and Worth's recommended values (as arXiv:1902.07811 quotes them). On average r²SCAN's were 0.28 eV (5.9%) off, PBEsol's 0.20 eV (4.2%) and RPBE's 0.41 eV (8.7%), mostly too low, where our mark was 5%. Their changes between faces were 38 to 43% off, against a mark of 35%, though about 89% had the right sign.", "doubts": ["Some of these results are doubtful; see the notes after them."], "results": {"r²SCAN": {"ballistic_conductance_along": {"[100]": {"in_quanta_of_2e2_over_h": 7.03, "per_area_of_the_cross_section_per_fOhm_m2": 0.628, "the_bulk's_per_fOhm_m2": 0.521, "over_the_bulk's": 1.21, "quanta_with_the_chemical_potential_shifted_by_eV": {"-0.2": 6.03, "-0.1": 6.71, "+0.1": 6.45, "+0.2": 6.0}, "conductivity_over_the_bulk's_if_all_states_had_one_lifetime": 0.804}}, "density_of_states_at_the_chemical_potential_per_eV_and_atom_of_the_conductor": 0.545, "the_bulk's_density_of_states": 0.289, "work_function_eV": 4.03, "excess_energy_eV_per_atom": 0.779, "excess_energy_per_nominal_surface_J_m2": 1.93}, "PBEsol": {"lengths_scaled_by": 0.999, "ballistic_conductance_along": {"[100]": {"in_quanta_of_2e2_over_h": 7.06, "per_area_of_the_cross_section_per_fOhm_m2": 0.632, "the_bulk's_per_fOhm_m2": 0.521, "over_the_bulk's": 1.21, "quanta_with_the_chemical_potential_shifted_by_eV": {"-0.2": 5.81, "-0.1": 6.12, "+0.1": 6.48, "+0.2": 6.45}, "conductivity_over_the_bulk's_if_all_states_had_one_lifetime": 0.823}}, "density_of_states_at_the_chemical_potential_per_eV_and_atom_of_the_conductor": 0.613, "the_bulk's_density_of_states": 0.31, "work_function_eV": 4.04, "excess_energy_eV_per_atom": 0.797, "excess_energy_per_nominal_surface_J_m2": 1.98}, "RPBE": {"lengths_scaled_by": 1.0134, "ballistic_conductance_along": {"[100]": {"in_quanta_of_2e2_over_h": 7.22, "per_area_of_the_cross_section_per_fOhm_m2": 0.628, "the_bulk's_per_fOhm_m2": 0.51, "over_the_bulk's": 1.23, "quanta_with_the_chemical_potential_shifted_by_eV": {"-0.2": 6.48, "-0.1": 6.41, "+0.1": 6.62, "+0.2": 6.78}, "conductivity_over_the_bulk's_if_all_states_had_one_lifetime": 0.816}}, "density_of_states_at_the_chemical_potential_per_eV_and_atom_of_the_conductor": 0.677, "the_bulk's_density_of_states": 0.316, "work_function_eV": 3.93, "excess_energy_eV_per_atom": 0.683, "excess_energy_per_nominal_surface_J_m2": 1.65}, "PBEsol+SOC": {"lengths_scaled_by": 0.999, "ballistic_conductance_along": {"[100]": {"in_quanta_of_2e2_over_h": 6.19, "per_area_of_the_cross_section_per_fOhm_m2": 0.554, "the_bulk's_per_fOhm_m2": 0.514, "over_the_bulk's": 1.08, "quanta_with_the_chemical_potential_shifted_by_eV": {"-0.2": 5.8, "-0.1": 5.94, "+0.1": 6.11, "+0.2": 6.11}, "conductivity_over_the_bulk's_if_all_states_had_one_lifetime": 0.685}}, "density_of_states_at_the_chemical_potential_per_eV_and_atom_of_the_conductor": 0.594, "the_bulk's_density_of_states": 0.309}}, "agreement_on_the_conductance_per_area": {"[100]": {"range_across_methods_as_percent_of_their_mean": 13, "it_is": "above the bulk's in every method"}}, "inside_the_wire": {"about": "In r²SCAN. The shares of the conductance along [100] weigh each state by its projections on the atoms' spheres, which favour d orbitals.", "a_bond_joins_atoms_of_the_ideal_cut_within_A": 3.33, "percent_of_the_bulk's_bonds_lost": 28, "mean_change_in_a_bond's_length_percent": -2.0, "widest_distance_across_between_nuclei_A": 9.7, "percent_of_atoms_that_lost_a_bond": 70, "percent_of_the_conductance_on_those": 84}, "structure_in_r²SCAN": {"repeat_A": [[3.919, 0.0, 0.0]], "currents'_directions": {"[100]": [1.0, 0.0, 0.0]}, "atoms_A": [["Al", 1.959, 5.325, 8.098], ["Hf", 0.0, 5.325, 10.351], ["Al", 1.959, 3.369, 10.248], ["Al", 0.0, 3.49, 8.139], ["Al", 0.0, 7.16, 8.139], ["Al", 1.959, 7.281, 10.248], ["Al", 0.0, 5.325, 5.734], ["Al", 1.959, 5.325, 12.36], ["Hf", 1.959, 3.36, 5.966], ["Al", 0.0, 3.3, 12.357], ["Hf", 0.0, 1.372, 10.244], ["Al", 1.959, 1.437, 8.215], ["Hf", 1.959, 7.29, 5.966], ["Al", 0.0, 7.35, 12.357], ["Hf", 0.0, 9.278, 10.244], ["Al", 1.959, 9.213, 8.215], ["Al", 0.0, 1.371, 6.552], ["Al", 1.959, 1.443, 12.239], ["Al", 0.0, 9.279, 6.552], ["Al", 1.959, 9.207, 12.239]]}, "notes_on_the_results": {"doubts": ["An atom moved by 0.6 Å from the ideal cut, so this has partly rebuilt itself, and may no longer have the named faces or the crystal's packing."]}, "run_times": ["r²SCAN relaxation of a bulk crystal, in VASP, 2 runs (4 atoms): 52 to 136 s each on 16 vCPUs (AMD EPYC).", "r²SCAN bands of a bulk crystal, in VASP (4 atoms): 878 s on 32 vCPUs (AMD EPYC).", "PBEsol relaxation of a bulk crystal, in VASP, 2 runs (4 atoms): 27 to 42 s each on 16 vCPUs (AMD EPYC, Intel Xeon).", "PBEsol bands of a bulk crystal, in VASP (4 atoms): 510 s on 32 vCPUs (AMD EPYC).", "RPBE relaxation of a bulk crystal, in VASP, 2 runs (4 atoms): 23 to 39 s each on 16 vCPUs (AMD EPYC, Intel Xeon).", "RPBE bands of a bulk crystal, in VASP (4 atoms): 536 s on 32 vCPUs (AMD EPYC).", "PBEsol bands with spin–orbit coupling of a bulk crystal, in VASP (4 atoms): 1,892 s on 32 vCPUs (AMD EPYC).", "PBEsol relaxation of a wire, in VASP, 2 runs (20 atoms): 165 to 228 s each on 32 vCPUs (AMD EPYC, Intel Xeon).", "r²SCAN relaxation of a wire, in VASP (20 atoms): 473 s on 32 vCPUs (AMD EPYC).", "r²SCAN single point of a wire, in VASP, 4 runs (20 atoms): 221 to 511 s each on 32 vCPUs (AMD EPYC, Intel Xeon).", "r²SCAN bands of a wire, in VASP (20 atoms): 777 s on 32 vCPUs (AMD EPYC).", "r²SCAN single point of a bulk crystal, in VASP (4 atoms): 258 s on 16 vCPUs (Intel Xeon).", "PBEsol bands of a wire, in VASP (20 atoms): 593 s on 32 vCPUs (AMD EPYC).", "PBEsol single point of a bulk crystal, in VASP (4 atoms): 127 s on 16 vCPUs (AMD EPYC).", "RPBE bands of a wire, in VASP (20 atoms): 414 s on 32 vCPUs (AMD EPYC).", "RPBE single point of a bulk crystal, in VASP (4 atoms): 122 s on 16 vCPUs (AMD EPYC).", "PBEsol bands with spin–orbit coupling of a wire, in VASP (20 atoms): 2,574 s on 32 vCPUs (Intel Xeon)."]}